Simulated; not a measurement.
{"formula": "K3CaHAs2O8", "space_group": "C2/m", "property": "Bader charges", "method": {"name": "r²SCAN, with Bader's analysis of the density", "program": "our DFT code", "known_error": "In our tests on over 100 crystals, our DFT code's and VASP's mean charges of an element differed by 0.01 e in the median, and by about 0.3 e at most, in perchlorates, where our DFT code's match a calculation with all the electrons."}, "notes": ["A Bader charge is not an oxidation state: in a salt it's usually smaller, and in an alloy it also counts how the atoms share the space.", "Our own script averages the atoms' charges, and gives any maximum of the density on a bond between two like atoms of a non-metal or metalloid to those atoms.", "The remaining notes are on the crystal's structure and ground state.", "The gap in r²SCAN is typically 20 to 30% too narrow, by our tests."], "structure": {"cell": {"a": 10.191, "b": 5.899, "c": 7.564, "beta": 94.18}, "sites": [["K", "2a", 0, 0, 0], ["K", "4i", 0.335, 0, 0.3178], ["Ca", "2c", 0, 0, 0.5], ["H", "2b", 0, 0.5, 0], ["As", "4i", 0.3342, 0, 0.7558], ["O", "4i", 0.1695, 0, 0.7281], ["O", "4i", 0.3813, 0, 0.9781], ["O", "8j", 0.1025, 0.2668, 0.3347]], "relaxed_in": "r²SCAN", "starting_structure": "a calculated one from the Open Quantum Materials Database"}, "values": {"mean_charges_e": {"K": 0.87, "Ca": 1.65, "H": 0.63, "As": 2.8, "O": -1.31}, "mean_basin_volumes_Å3": {"K": 19.5, "Ca": 11.7, "H": 1.2, "As": 7.8, "O": 17.5}}, "ground_state": {"method": "r²SCAN", "program": "our DFT code", "energy_above_hull_meV_per_atom": 0, "magnetic_order": "none"}, "run_times": {"this_property": ["Our DFT code, r²SCAN single point with Bader charges (15 atoms, 180 k-points): 13 s on 16 vCPUs (Intel Xeon)."]}}